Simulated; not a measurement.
{"formula": "Sr2NiP2", "space_group": "C2/m", "property": "relaxed structure and formation energy", "method": {"name": "r²SCAN", "program": "dft", "known_error": "On compounds other than oxides and halides in our tests, it missed measured formation enthalpies by 0.06 eV per atom and volumes by 1.6% on average. Its competing phases and elements may have used any of our builds. Put on one zero, their energies agreed within 0.13 meV per atom in nine of ten, but about one magnetic run in fifty ended in another state."}, "notes": ["A learned potential took the relaxation's first steps, and DFT finished it. No distortion of lower symmetry was looked for, except any that an order of spins or orbitals brings, so the crystal may be unstable against one.", "The hull is built from a list of measured and predicted phases of these elements, in the same method. Most of those were relaxed by a learned potential and then loosely by DFT, which in a few left the potential's cell as it was.", "In our tests the cohesive energies of 22 transition metals missed by 0.4 eV per atom on average, and a compound carries its elements' errors in proportion.", "The states at the Fermi level are averaged over about 0.1 eV.", "A label such as Sr1 counts that element's sites, in the structure's order.", "The formation energy is relative to fcc Sr (ferromagnetic in r²SCAN, unlike the real metal; the moments lower that metal by about 8 meV per Sr atom), ferromagnetic fcc Ni and black P (measured enthalpies usually start from red P or else from white P, which lies higher).", "Our list of phases has no other structure of this formula, so none was compared."], "structure": {"cell": {"a": 11.196, "b": 3.943, "c": 10.629, "beta": 107.84}, "sites": [["Sr", "4i", 0.0887, 0, 0.4019], ["Sr", "4i", 0.3027, 0, 0.8627], ["Ni", "4i", 0.43, 0, 0.1757], ["P", "4i", 0.0374, 0, 0.9089], ["P", "4i", 0.3516, 0, 0.345]], "relaxed_in": "r²SCAN", "before_relaxation": {"source": "a calculated one from the Alexandria database", "space_group": "C2/m", "cell": {"a": 11.257, "b": 3.955, "c": 10.68, "beta": 107.92}, "sites": [["Sr", "4i", 0.0894, 0, 0.4016], ["Sr", "4i", 0.3025, 0, 0.8628], ["Ni", "4i", 0.4301, 0, 0.1768], ["P", "4i", 0.0373, 0, 0.9092], ["P", "4i", 0.352, 0, 0.346]]}}, "values": {"formation_energy_eV_per_atom": -1.036, "energy_above_hull_meV_per_atom": 68, "cohesive_energy_eV_per_atom": 4.04, "band_gap_eV": 0.0, "states_at_fermi_level_per_eV_per_atom": 0.41, "unenhanced_sommerfeld_coefficient_mJ_per_K2_per_mol_of_atoms": 0.97, "density_g_per_cm3": 4.4, "volume_Å3_per_atom": 22.33, "magnetic_order": "none", "dimensions_of_bonding": 3, "is_polar": false, "nearest_neighbours_Å": {"Ni–P": 2.23, "Sr–P": 3.07}, "neighbours": {"Sr1": "6 P at 3.17 to 3.24 Å and 2 Ni at 3.20 Å [distorted SrP₆ trigonal prism]", "Sr2": "7 P at 3.07 to 3.21 Å and 4 Ni (1 at 3.14 and 3 at 3.19 Å)", "Ni": "3 P (1 at 2.23 and 2 at 2.24 Å) [NiP₃ trigonal plane]", "P1": "2 Ni at 2.24 Å, 1 P at 2.33 Å and 6 Sr at 3.16 to 3.21 Å", "P2": "1 Ni at 2.23 Å and 7 Sr at 3.07 to 3.24 Å"}, "shortest_distances_of_other_pairs_Å": {"Sr–Sr": 3.29, "Ni–Ni": 3.94}, "lowest_mixture_of_other_formulas": [{"formula": "SrNiP", "space_group": "Cmce", "share_of_atoms": 0.6, "formation_energy_eV_per_atom": -1.005, "structure_is_by_analogy": true}, {"formula": "SrP", "space_group": "P-62m", "share_of_atoms": 0.4, "formation_energy_eV_per_atom": -1.251, "structure_is_from": "the Materials Project"}], "energy_above_that_mixture_meV_per_atom": 68}, "notes_on_the_results": {"notes": ["Through its 6 P, Sr1 shares faces with 2 Sr, edges with 9 Sr and 2 Ni, and corners with 10 Sr (Sr–P–Sr 136 to 157°) and 3 Ni. Through its 7 P, Sr2 shares faces with 4 Sr, edges with 7 Sr and 4 Ni, and corners with 10 Sr and 4 Ni. Through its 3 P, Ni shares edges with 6 Sr, and corners with 7 Sr and 2 Ni (Ni–P–Ni 123°).", "The relaxed crystal is itself among the listed phases, one from Alexandria.", "No lower state came from starting with parallel or opposed spins. The first, coarse run had moments, which died in the relaxation."]}, "run_times": {"relaxation_and_ground_state": ["The learned potential PET-OMat, first guess at the structure, which DFT may not use (10 atoms): 7 s on 4 vCPUs (Intel Xeon).", "r²SCAN single point, 4 runs (10 atoms): from 13 s (180 k-points, light settings) to 18 s (48 k-points, spin-polarised) on 4 vCPUs (AMD EPYC), summing to 61 s.", "r²SCAN single point, 9 runs: from 9 s (10 atoms, 180 k-points, spin-polarised, light settings) to 21 s (20 atoms, 96 k-points, spin-polarised, light settings) on 16 vCPUs (AMD EPYC), summing to 2.0 min.", "r²SCAN relaxation, 2 runs (10 atoms, 180 k-points, spin-polarised, 5 steps): 21 to 22 s each on 16 vCPUs (AMD EPYC).", "r²SCAN single point with band energies (10 atoms, 200 k-points, bands at 277 k-points): 18 s on 16 vCPUs (AMD EPYC).", "Together these used 54 vCPU-minutes."]}}